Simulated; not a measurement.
{"formula": "C9H13ClN2O5", "space_group": "P-1", "property": "electric field gradients and quadrupole couplings", "method": {"name": "r²SCAN+rVV10", "program": "dft", "known_error": "In our tests on 74 crystals, 83 quadrupole couplings of various elements lay typically 10% from the measured ones, and within 25% four times in five, though small ones can be far off."}, "notes": ["The gradients are for atoms at rest. Vzz is the tensor's principal value of largest size. A coupling is the size of eQVzz/h, for the isotope's tabulated quadrupole moment Q (Stone, IAEA, INDC(NDS)-0833, 2021). A site's number counts its element's sites in the structure's order.", "Our tests had no ²H, and no ¹⁴N in a molecule. Where water or a CH₃, NH₃ or NH₄ group turns, a measured coupling is an average, and can be far smaller.", "The remaining notes are on the crystal's structure and ground state.", "In a crystal of molecules, the gap in r²SCAN+rVV10 was typically 35 to 45% narrower than by G₀W₀ in our tests."], "caution": "Some of these results are doubtful; see the notes after them.", "structure": {"cell": {"a": 4.818, "b": 8.852, "c": 13.022, "alpha": 91.6, "beta": 89.18, "gamma": 102.29}, "sites": [["C", "2i", -0.0071, 0.4714, 0.1752], ["C", "2i", 0.1259, 0.6384, 0.8975], ["C", "2i", 0.1181, 0.1816, 0.169], ["C", "2i", 0.1495, 0.7369, 0.535], ["C", "2i", 0.1823, 0.4353, 0.2456], ["C", "2i", 0.2083, 0.9286, 0.3912], ["C", "2i", 0.247, 0.2891, 0.2416], ["C", "2i", 0.2787, 0.7803, 0.4294], ["C", "2i", 0.3275, 0.5531, 0.3234], ["H", "2i", 0.0207, 0.0855, 0.6189], ["H", "2i", -0.034, 0.636, 0.3373], ["H", "2i", 0.0574, 0.4155, 0.8263], ["H", "2i", 0.0826, 0.2882, 0.4695], ["H", "2i", 0.1474, 0.8596, 0.9528], ["H", "2i", 0.1518, 0.0649, 0.1603], ["H", "2i", 0.2154, 0.6346, 0.5625], ["H", "2i", 0.2149, 0.8324, 0.5904], ["H", "2i", 0.2705, 0.6184, 0.9561], ["H", "2i", 0.2784, 1.0234, 0.4466], ["H", "2i", 0.3117, 0.9578, 0.3172], ["H", "2i", 0.3964, 0.2604, 0.2952], ["H", "2i", 0.5089, 0.792, 0.4318], ["O", "2i", 0.2779, 0.0848, 0.963], ["O", "2i", 0.2721, 0.8274, 0.1145], ["O", "2i", 0.3104, 0.1421, 0.7859], ["O", "2i", 0.417, 0.3441, 0.9124], ["O", "2i", 0.4303, 0.4498, 0.6478], ["N", "2i", 0.0617, 0.7785, 0.8978], ["N", "2i", 0.1762, 0.6555, 0.3552], ["Cl", "2i", 0.4325, 0.1858, 0.8856]], "relaxed_in": "r²SCAN+rVV10", "starting_structure": "a measured one from the Crystallography Open Database"}, "values": {"sites": {"C1": {"Vzz_1e21_V_per_m2": 3.47, "asymmetry": 0.32}, "C2": {"Vzz_1e21_V_per_m2": -3.56, "asymmetry": 0.76}, "C3": {"Vzz_1e21_V_per_m2": -3.63, "asymmetry": 0.76}, "C4": {"Vzz_1e21_V_per_m2": 0.67, "asymmetry": 0.82}, "C5": {"Vzz_1e21_V_per_m2": 3.82, "asymmetry": 0.2}, "C6": {"Vzz_1e21_V_per_m2": 0.69, "asymmetry": 0.52}, "C7": {"Vzz_1e21_V_per_m2": 3.02, "asymmetry": 0.1}, "C8": {"Vzz_1e21_V_per_m2": 2.97, "asymmetry": 0.33}, "C9": {"Vzz_1e21_V_per_m2": 3.03, "asymmetry": 0.23}, "H1": {"Vzz_1e21_V_per_m2": 2.78, "asymmetry": 0.04, "isotope": "2H", "quadrupole_coupling_size_MHz": 0.192, "highest_NQR_line_MHz": 0.146}, "H2": {"Vzz_1e21_V_per_m2": 3.14, "asymmetry": 0.21, "isotope": "2H", "quadrupole_coupling_size_MHz": 0.217, "highest_NQR_line_MHz": 0.174}, "H3": {"Vzz_1e21_V_per_m2": 2.77, "asymmetry": 0.06, "isotope": "2H", "quadrupole_coupling_size_MHz": 0.192, "highest_NQR_line_MHz": 0.147}, "H4": {"Vzz_1e21_V_per_m2": 2.75, "asymmetry": 0.04, "isotope": "2H", "quadrupole_coupling_size_MHz": 0.19, "highest_NQR_line_MHz": 0.145}, "H5": {"Vzz_1e21_V_per_m2": 2.94, "asymmetry": 0.14, "isotope": "2H", "quadrupole_coupling_size_MHz": 0.203, "highest_NQR_line_MHz": 0.159}, "H6": {"Vzz_1e21_V_per_m2": 2.66, "asymmetry": 0.09, "isotope": "2H", "quadrupole_coupling_size_MHz": 0.184, "highest_NQR_line_MHz": 0.142}, "H7": {"Vzz_1e21_V_per_m2": 2.7, "asymmetry": 0.03, "isotope": "2H", "quadrupole_coupling_size_MHz": 0.186, "highest_NQR_line_MHz": 0.141}, "H8": {"Vzz_1e21_V_per_m2": 2.79, "asymmetry": 0.03, "isotope": "2H", "quadrupole_coupling_size_MHz": 0.193, "highest_NQR_line_MHz": 0.146}, "H9": {"Vzz_1e21_V_per_m2": 2.66, "asymmetry": 0.07, "isotope": "2H", "quadrupole_coupling_size_MHz": 0.184, "highest_NQR_line_MHz": 0.141}, "H10": {"Vzz_1e21_V_per_m2": 2.84, "asymmetry": 0.03, "isotope": "2H", "quadrupole_coupling_size_MHz": 0.196, "highest_NQR_line_MHz": 0.149}, "H11": {"Vzz_1e21_V_per_m2": 2.8, "asymmetry": 0.03, "isotope": "2H", "quadrupole_coupling_size_MHz": 0.194, "highest_NQR_line_MHz": 0.147}, "H12": {"Vzz_1e21_V_per_m2": 2.86, "asymmetry": 0.05, "isotope": "2H", "quadrupole_coupling_size_MHz": 0.198, "highest_NQR_line_MHz": 0.151}, "H13": {"Vzz_1e21_V_per_m2": 2.69, "asymmetry": 0.05, "isotope": "2H", "quadrupole_coupling_size_MHz": 0.186, "highest_NQR_line_MHz": 0.142}, "O1": {"Vzz_1e21_V_per_m2": 19.6, "asymmetry": 0.04, "isotope": "17O", "quadrupole_coupling_size_MHz": 12.1, "highest_NQR_line_MHz": 3.64}, "O2": {"Vzz_1e21_V_per_m2": 19.5, "asymmetry": 0.02, "isotope": "17O", "quadrupole_coupling_size_MHz": 12.1, "highest_NQR_line_MHz": 3.63}, "O3": {"Vzz_1e21_V_per_m2": 19.4, "asymmetry": 0.03, "isotope": "17O", "quadrupole_coupling_size_MHz": 12.0, "highest_NQR_line_MHz": 3.6}, "O4": {"Vzz_1e21_V_per_m2": 19.6, "asymmetry": 0.02, "isotope": "17O", "quadrupole_coupling_size_MHz": 12.1, "highest_NQR_line_MHz": 3.63}, "O5": {"Vzz_1e21_V_per_m2": -14.3, "asymmetry": 0.41, "isotope": "17O", "quadrupole_coupling_size_MHz": 8.82, "highest_NQR_line_MHz": 2.57}, "N1": {"Vzz_1e21_V_per_m2": 1.76, "asymmetry": 0.15, "isotope": "14N", "quadrupole_coupling_size_MHz": 0.869, "highest_NQR_line_MHz": 0.684}, "N2": {"Vzz_1e21_V_per_m2": -6.62, "asymmetry": 0.29, "isotope": "14N", "quadrupole_coupling_size_MHz": 3.27, "highest_NQR_line_MHz": 2.69}, "Cl": {"Vzz_1e21_V_per_m2": 0.39, "asymmetry": 0.96, "Vzz_axis": "towards a neighbouring O", "isotope": "35Cl", "quadrupole_coupling_size_MHz": 0.775, "highest_NQR_line_MHz": 0.444}}}, "ground_state": {"method": "r²SCAN+rVV10", "program": "dft", "energy_above_hull_meV_per_atom": 461, "magnetic_order": "none"}, "notes_on_the_results": {"notes": ["By Löwdin's projections, Cl's p orbital along the axis of Vzz holds 1.01 electrons, and the two across it 1.01 each on average. These counts move charge from anions to cations, so they compare only between sites with like neighbours, and to about 0.03 electron. In our tests an imbalance of under 0.2 electron followed the gradient poorly.", "Where the asymmetry is near 1, Vzz's sign and axis say little.", "The remaining notes are on the crystal's structure and ground state.", "Its volume ends 9% smaller than in the measured structure from which it began. The calculation leaves out thermal and zero-point expansion."]}, "run_times": {"this_property": ["r²SCAN+rVV10 single point with electric field gradients (60 atoms, 84 k-points): 27 s on 16 vCPUs (Intel Xeon).", "r²SCAN+rVV10 single point (60 atoms, 84 k-points): 40 s on 16 vCPUs (Intel Xeon).", "Together these used 18 vCPU-minutes."]}}